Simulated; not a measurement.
{"step": "chain-C6* → CCCCC* + C*", "abbreviations": {"chain-C6": "a chain of bare carbon atoms, C6"}, "face": "IrAl(110)", "about": "Part of a survey of atoms and small clusters of C, B, Si and P, some with N or O, which a precursor or co-reactant might leave in the thermal atomic layer deposition of IrAl on itself. The slab was cut from the crystal at rev-vdW-DF2's lattice (a = 3.006 Å), and is 6.5 Å thick, with its lowest 50% of atoms held and Al and Ir outermost. In rev-vdW-DF2 it had the lowest surface energy, by only 1 to 3%, of 8 endings of 5 low-index faces that aren't polar, each in its smallest cell, at chemical potentials midway between those of the film's equilibria with its two neighbouring solids. In rev-vdW-DF2's tests of this slab with Cl, CO and an adatom, a finer k-mesh than the energies' moved an energy of adsorption by up to 0.04 eV (2.2%), a wider cell (where the site was the same) by 0.02 eV (1.0%), and more held layers by 0.08 eV (4.1%), where the percentages are of those energies' mean size.", "method": "Plane-wave PAW DFT in our DFT code. rev-vdW-DF2 made the structures and vibrations, from starts that learned potentials proposed, and r²SCAN+rVV10, optB88-vdW and RPBE are single points on those structures. optB88-vdW is close kin to rev-vdW-DF2, so their agreement shows little, and RPBE has no dispersion, so it binds large fragments too weakly. A star marks what is adsorbed. Each fragment is alone in its cell on a clean face, where a film that grows is crowded and rough. Energies are electronic, with no zero-point energy unless they say so. The slab is Al32Ir32, with its lowest 32 atoms held, in a cell of 1.02 nm² by 22.5 Å, with a dipole correction. Its k-mesh is 2×2 shifted for structures and 3×3 for energies, which are extrapolated from a Gaussian smearing of 0.2 eV. Each energy had a search for lower electronic states. rev-vdW-DF2's also tested for a magnet, and the other methods have spin only where it found one. Wavenumbers are with the slab held still, so by the reduced mass the stretch of a bond to one of its atoms is too low, by up to about half where that atom is much the lighter. Reactants and products are each at their lowest found, and apart, from runs that aren't among those timed here. Atoms count as bonded within 1.22 times the sum of their covalent radii plus 0.1 Å, and hollows of different stacking aren't told apart.", "search": "The learned potential PET-MAD began 18 scans and 40 guesses with the bonds half made, and refined the lowest, which it also tried at 24 other places. Another learned potential climbed from 32 copies of the lowest tops. DFT tried 2 of the lowest paths, and a lower one may exist. Moves between sites and conformers are taken to be faster than the step. One calculator jumped between all these structures, which is the likely cause of any warning on its trajectory's energy.", "known_errors": ["Against 15 barriers of small molecules on Ru, Rh, Ir and NiAl, derived from measurements (three are those of functionals that match molecular beams, one of them RPBE), the mean absolute error was 0.41 eV (46% of the mean size) in rev-vdW-DF2, 0.50 (55%) in r²SCAN+rVV10, 0.35 (39%) in optB88-vdW and 0.16 (18%) in RPBE. On average rev-vdW-DF2 put the 7 from the gas 0.56 eV (77%) too low, the 5 splittings on the surface 0.29 eV (31%) too low and the 3 recombinations 0.28 eV (22%) too high. In rev-vdW-DF2, 29 differences between them of over 0.2 eV (0.87 on average) were 58% off, and 86% had the right sign. So rev-vdW-DF2 missed our pass mark (0.2 eV and 25%, with differences under 50% off and 85% right in sign). RPBE met it. Trends between faces are barely tested. No measured case had a halogen, a precursor or a large ligand, or was on Mo or a silicide.", "No measured case had B, Si, P, a bare cluster or a C–C scission, and the error in an energy of formation grows with each atom.", "A random 162 steps were searched again on PET-MAD alone, about three times as hard and from another seed. In rev-vdW-DF2 its top was over 0.1 eV lower (about 14% of a typical barrier) in 24, and that much higher in 11. Only 10 of the lower ones were converged saddles that lead to the products, and those were at most 0.5 eV lower.", "As a test of the program alone, VASP made r²SCAN+rVV10 single points on the same structures for 1099 steps of smaller fragments without spin. Its barriers differed from our DFT code's by a mean 0.004 eV (0.6% of their mean size), and by at most 0.03."], "outcome": "The top is a saddle that was converged on DFT's forces, with a negative curvature along its mode. DFT relaxations from its two sides gave the structures before and after it. Those could stop at 0.05 eV/Å, so either may be a shelf and no true minimum.", "top_above_the_reactants_eV": {"rev-vdW-DF2": 1.98, "r²SCAN+rVV10": 2.04, "optB88-vdW": 1.97, "RPBE": 2.02, "range": "0.07 eV, 3% of their mean size (0.07 eV without RPBE)"}, "reaction_energy_eV": {"rev-vdW-DF2": 0.69, "r²SCAN+rVV10": 0.58, "optB88-vdW": 0.72, "RPBE": 0.91, "range": "0.33 eV, 46% of their mean size (0.14 eV without RPBE)", "signs": "agree"}, "rates": {"about": "By transition-state theory, at kT/h over the highest in free energy of the top and the two sides, with no tunnelling, diffusion or count of equivalent paths. Where two fragments meet, a constant is per site, and is to be multiplied by both coverages. The adsorbate's atoms vibrate harmonically on a rigid slab, with imaginary modes and those under 50 cm⁻¹ raised to that, which understates the entropy of what is loosely bound.", "°C": [200, 300, 400], "forward": {"rev-vdW-DF2_zero_point_change_to_the_top_eV": -0.06, "rev-vdW-DF2_prefactor_over_the_top_at_300_°C_per_s": "4.2e+12", "log10_rate_constant_per_s": {"rev-vdW-DF2": [-7.8, -4.2, -1.7], "r²SCAN+rVV10": [-8.5, -4.8, -2.2], "optB88-vdW": [-7.8, -4.2, -1.7], "RPBE": [-8.3, -4.6, -2.1], "range": [0.7, 0.6, 0.5], "range_without_RPBE": [0.7, 0.6, 0.5]}}, "backward": {"rev-vdW-DF2_zero_point_change_to_the_top_eV": -0.03, "rev-vdW-DF2_prefactor_over_the_top_at_300_°C_per_s": "8.5e+12", "log10_rate_constant_per_s": {"rev-vdW-DF2": [-0.6, 1.8, 3.5], "r²SCAN+rVV10": [-2.3, 0.4, 2.3], "optB88-vdW": [-0.1, 2.2, 3.8], "RPBE": [1.4, 3.4, 4.9], "range": [3.7, 3.0, 2.6], "range_without_RPBE": [2.2, 1.8, 1.5]}}}, "in_rev-vdW-DF2": {"apart": {"chain-C6*": "C to 1 Al and 2 Ir (×2); C to 1 Ir (×2)", "C*": "C to 2 Al and 2 Ir", "CCCCC*": "C to 1 Al and 2 Ir (×2); C to 1 Ir; C to 1 Al"}, "along_the_path": {"before": {"eV_against_the_top_on_the_structures_mesh": -2.08, "parting_C1–C2_Å": 1.31, "bonded": "C to 1 Al and 2 Ir (×2); C to 1 Ir (×2)"}, "top": {"eV_against_the_top_on_the_structures_mesh": 0.0, "parting_C1–C2_Å": 2.16, "bonded": "C to 2 Al and 2 Ir; C to 2 Al and 1 Ir; C to 1 Al; C to 1 Ir; C to 1 Al and 2 Ir"}, "after": {"eV_against_the_top_on_the_structures_mesh": -0.61, "parting_C1–C2_Å": 3.49, "bonded": "C to 1 Al and 2 Ir (×2); C to 2 Al and 1 Ir; C to 1 Al (×2); C to 1 Al and 1 Ir"}}, "at_the_top": {"bonds_to_the_slab_Å": {"C1–Ir(s)": [1.89, 1.96], "C1–Al(s)": [2.49, 2.52], "C2–Al(s)": [1.98, 2.27], "C2–Ir(s)": [2.34], "C3–Al(s)": [2.39], "C5–Ir(s)": [2.35], "C6–Ir(s)": [2.04, 2.31], "C6–Al(s)": [2.13]}, "own_bonds_Å": {"C2–C3": 1.34, "C3–C4": 1.28, "C4–C5": 1.35, "C5–C6": 1.31}, "bader_charge_e": -2.5, "bader_charges_e": {"C1": -0.56, "C2": -0.83, "C3": -0.31, "C4": 0.06, "C5": -0.28, "C6": -0.58}, "work_function_eV": {"clean": 5.22, "with_it": 5.34}, "d_band_centre_of_the_bonded_atoms_when_clean_eV": -1.69, "largest_move_of_a_slab_atom_Å": 0.38, "wavenumbers_cm-1": "329i 123 161 213 248 294 310 346 386 425 445 447 535 584 911 1291 1743 1795", "structure_Å": "C1 0.00 0.00 1.09; C2 2.12 0.22 1.45; C3 2.67 1.22 2.16; C4 3.16 2.35 2.50; C5 3.53 3.49 1.86; C6 4.03 4.55 1.29; Al(s) 1.95 -1.40 0.33; Al(s) -1.82 1.28 -0.03; Ir(s) 0.80 1.26 -0.18; Ir(s) -0.77 -1.24 -0.11; Al(s) 3.53 1.15 -0.07; Ir(s) 2.50 3.73 -0.24; Al(s) 5.39 3.53 -0.01; Ir(s) 4.26 6.01 -0.11"}}, "run_times": ["a search for a fragment's poses with the learned potential PET-MAD (70 atoms): 443 s on 16 vCPUs (AMD EPYC).", "a search for a step's saddles with the learned potential PET-MAD (70 atoms): 382 s on 16 vCPUs (Intel Xeon).", "rev-vdW-DF2 search for a saddle and its ends in our DFT code, with the learned potential PET-MAD choosing the steps (70 atoms): 453 s on 16 vCPUs (AMD EPYC).", "rev-vdW-DF2 relaxation of a slab in our DFT code (64 atoms): 18 s on 16 vCPUs (AMD EPYC).", "rev-vdW-DF2 single point on a slab in our DFT code, with a search for lower electronic states, 3 runs (64 to 70 atoms): 18 to 599 s each on 16 vCPUs (AMD EPYC, Intel Xeon).", "r²SCAN+rVV10 single point on a slab in our DFT code, with a search for lower electronic states, 2 runs (64 to 70 atoms): 67 to 104 s each on 16 vCPUs (AMD EPYC).", "optB88-vdW single point on a slab in our DFT code, with a search for lower electronic states, 2 runs (64 to 70 atoms): 24 to 54 s each on 16 vCPUs (AMD EPYC, Intel Xeon).", "RPBE single point on a slab in our DFT code, with a search for lower electronic states, 2 runs (64 to 70 atoms): 18 to 22 s each on 16 vCPUs (AMD EPYC).", "searches for saddles and their ends with a learned potential, and not DFT (70 atoms): 18 s on one shared H100.", "rev-vdW-DF2 force constants of an adsorbate by finite differences in our DFT code (70 atoms): 289 s on 16 vCPUs (AMD EPYC)."]}